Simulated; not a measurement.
{"formula": "RbTaWO6", "space_group": "Ima2", "property": "spin–orbit splittings at the band edges", "method": {"name": "r²SCAN with spin–orbit coupling", "program": "dft", "known_error": "In our tests on 11 semiconductors with no atom heavier than tellurium, r²SCAN's split-off energies were typically 5% under the measured ones (in Carrier and Wei, arXiv:cond-mat/0403409), while its gaps are usually too narrow, and its spin splittings have had only one test against measurement (Sakano et al., arXiv:1205.3005)."}, "notes": ["The bands, and so the gap, were made self-consistent with spin–orbit coupling, with no atom moved.", "Coordinates of k are in the reciprocal axes of the conventional cell.", "The remaining notes are on the crystal's structure and ground state.", "In a wide-gap oxide of Ti, V, Nb, Ta, Mo or W, the gap in r²SCAN is typically 0 to 15% below the measured edge of absorption, by our tests."], "structure": {"cell": {"a": 7.336, "b": 10.176, "c": 7.536}, "sites": [["Rb", "4b", 0.25, 0.1384, 0], ["Ta", "4a", 0, 0, 0.4301], ["W", "4b", 0.25, 0.7414, 0.21], ["O", "4b", 0.25, 0.0674, 0.4184], ["O", "4b", 0.25, 0.6793, 0.4293], ["O", "8c", 0.0691, 0.6285, 0.1109], ["O", "8c", 0.0692, 0.6294, 0.7408]], "relaxed_in": "r²SCAN", "starting_structure": "a guess, made by putting other elements into another crystal's structure, and relaxing or resizing it with learned potentials"}, "values": {"r²SCAN_gap_without_the_coupling_eV": 3.7, "r²SCAN_gap_with_the_coupling_eV": 3.65, "valence_top_at": "zone-boundary point k = (0, 1, 0)", "conduction_bottom_at": "near k = (0.12, 0.19, 0)", "valence_spin_splitting_meV": 0, "valence_spin_splitting_coefficient_α_eV_Å": 0.05, "conduction_spin_splitting_meV": 68, "conduction_spin_splitting_coefficient_α_eV_Å": 0.22}, "measured": ["Measured on RbWTaO6 (Fd-3m): band gap 3.8 eV (powder)."], "ground_state": {"method": "r²SCAN", "program": "dft", "energy_above_hull_meV_per_atom": 0, "magnetic_order": "none"}, "notes_on_the_results": {"notes": ["Without the coupling, neither edge is a threefold level that lies clear of the other bands, so no split-off energy is given.", "Spins at the valence edge: the band's two branches lie within 1 meV of each other. Near the zone-boundary point k = (0, 1, 0) they part by 2αk, with a linear coefficient α of 0.05 eV Å along [0 1 0] and next to nothing across it. The spins keep mostly to one axis, along [1 0 0]. Their component along it makes up 100% of their squared length, with each direction of k weighted by its splitting squared. Rashba's pattern makes up 53% of the spins' squared length, with the same weights.", "Spins at the conduction edge: the band's two branches lie 68 meV apart. The edge lies 0.154 Å⁻¹ from Γ, where time reversal makes them meet, and 9.7 meV lower than the band there. Near Γ they part by 2αk, with a linear coefficient α of 0.22 eV Å along [0 1 0], 0.17 along [1 0 0], and next to nothing at right angles to both. The spins turn the opposite way to k as k goes round the point, in Dresselhaus's pattern. Their component along any one axis makes up at most 64% of their squared length, with each direction of k weighted by its splitting squared. Rashba's pattern makes up 2% of the spins' squared length, with the same weights."]}, "run_times": {"this_property": ["r²SCAN+SOC single point with band energies (18 atoms, 45 k-points, with a search for the band edges over many further k-points): 1.7 min on 16 vCPUs (Intel Xeon)."]}}